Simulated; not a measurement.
{"formula": "Ti2IrPdCu2In2", "space_group": "P-4m2", "property": "Mössbauer parameters", "of": {"nucleus": "193Ir"}, "method": {"name": "r²SCAN", "program": "dft", "known_error": "These runs use's own PAW data, which differ from the ground state's."}, "notes": ["Spin–orbit coupling is left out, which can move the gradients at and beside Ir and In. In our tests it moved some heavy elements' by next to nothing, and Bi's in Bi₂Se₃ by over half."], "structure": {"cell": {"a": 4.435, "c": 6.35}, "sites": [["Ti", "2g", 0, 0.5, 0.2355], ["Ir", "1a", 0, 0, 0], ["Pd", "1c", 0.5, 0.5, 0.5], ["Cu", "1b", 0.5, 0.5, 0], ["Cu", "1d", 0, 0, 0.5], ["In", "2g", 0, 0.5, 0.7427]], "relaxed_in": "r²SCAN", "starting_structure": "a calculated one from the Open Quantum Materials Database"}, "values": {"sites": {"Ir": {"isomer_shift_mm_per_s": 0.83, "quadrupole_splitting_mm_per_s": -0.05, "Vzz_1e21_V_per_m2": -0.33, "asymmetry": 0, "Vzz_axis": "along c"}}}, "ground_state": {"method": "r²SCAN", "program": "dft", "energy_above_hull_meV_per_atom": 73, "magnetic_order": "none"}, "notes_on_the_results": {"notes": ["The parameters are for atoms at rest. Velocities are for the γ ray of 73 keV. The splitting has the sign of eQVzz, for the ground level's tabulated quadrupole moment Q of +751 mb (Stone, IAEA, INDC(NDS)-0833, 2021).", "By Löwdin's projections in the DFT code, Ir's d orbitals hold 8.11 electrons, and dxy + dx²−y² − (dxz + dyz)/2 − dz² is −0.04, with z along the axis of Vzz. These counts move charge from anions to cations, so they compare only between sites with like neighbours, and to about 0.03 electron. A positive imbalance makes Vzz more positive, but uneven p orbitals, which aren't counted, often outweigh it.", "The isomer shift is against Ir metal, from the density at the nucleus by a straight line that is fitted to the measured shifts of 7 sites. So few sites make the known error itself unsure, and five of them are complex ions, which we calculated in salts of our own choice."]}, "run_times": {"this_property": ["r²SCAN single point with electric field gradients (8 atoms, 3,042 k-points): 2.0 min on 4 vCPUs (Intel Xeon).", "r²SCAN single point with electric field gradients on a coarser k-mesh as a check (8 atoms, 1,372 k-points): 28 s on 4 vCPUs (Intel Xeon).", "r²SCAN single point (8 atoms, 720 k-points): 48 s on 4 vCPUs (Intel Xeon).", "Together these used 13 vCPU-minutes."]}}